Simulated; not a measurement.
{"formula": "CoNi2Pt9", "space_group": "P4/mmm", "property": "Bader charges", "method": {"name": "r²SCAN, with Bader's analysis of the density", "program": "our DFT code", "known_error": "In our tests on over 100 crystals, our DFT code's and VASP's mean charges of an element differed by 0.01 e in the median, and by about 0.3 e at most, in perchlorates, where our DFT code's match a calculation with all the electrons."}, "notes": ["Sites are numbered by element in the order of the structure's list, and are given only where an element's atoms differ by 0.05 e or more.", "A Bader charge is not an oxidation state: in a salt it's usually smaller, and in an alloy it also counts how the atoms share the space.", "Our own script averages the atoms' charges, and gives any maximum of the density on a bond between two like atoms of a non-metal or metalloid to those atoms.", "Electrons between the atoms, as in an electride, count as an atom's unless the density has a maximum there.", "The values leave out spin–orbit coupling.", "The remaining notes are on the crystal's structure and ground state.", "r²SCAN puts the magnetic metals Cr, Fe and Co too low in energy beside many of their compounds, so one that has been made can seem unstable, most of all where that element is among its competing phases.", "r²SCAN can give a metal moments that are too large, or that the real one lacks, and can choose the wrong order."], "structure": {"cell": {"a": 3.858, "c": 11.573}, "sites": [["Co", "1a", 0, 0, 0], ["Ni", "2g", 0, 0, 0.3363], ["Pt", "1c", 0.5, 0.5, 0], ["Pt", "2e", 0, 0.5, 0.5], ["Pt", "2h", 0.5, 0.5, 0.3331], ["Pt", "4i", 0, 0.5, 0.1671]], "relaxed_in": "r²SCAN", "starting_structure": "a calculated one from the Alexandria database"}, "values": {"mean_charges_e": {"Co": 0.79, "Ni": 0.55, "Pt": -0.21}, "charges_of_unlike_sites_e": {"Pt1": -0.25, "Pt2": -0.19, "Pt3": -0.19, "Pt4": -0.22}, "mean_basin_volumes_Å3": {"Co": 9.6, "Ni": 9.9, "Pt": 15.9}}, "ground_state": {"method": "r²SCAN", "program": "our DFT code", "energy_above_hull_meV_per_atom": 10, "magnetic_order": "ferromagnetic"}, "run_times": {"this_property": ["Our DFT code, r²SCAN single point with Bader charges (12 atoms, 1,024 k-points, spin-polarised): 1.8 min on 16 vCPUs (AMD EPYC)."]}}